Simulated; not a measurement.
{"formula": "BeSiN2", "space_group": "I-42d", "property": "point defect", "of": {"defect": "N vacancy"}, "method": {"name": "r²SCAN supercell at one k-point, searched from several starting structures in PBEsol, corrected for its size, and set against HSE06's band edges", "program": "VASP 6.6.1, with our DFT code for the band edges and the permittivity, and pydefect 0.10.1 for the correction", "known_error": "Seven anion vacancies' levels were 0.6 eV from measured ones on average; formation energies were 0.5 eV off for Schottky and Frenkel pairs, nearly all in halides, and a like calculation of neutral oxygen vacancies was 0.8 eV off."}, "notes": ["Charges from +3 to −3 were calculated, in a supercell of 96 atoms whose images lie 9.5 Å apart. There, at one mean-value k-point, away from Γ, VASP relaxed 20 defect structures with PBEsol, and then, with r²SCAN, the best at each charge that the defect held. A relaxation stops, often at its first step in the second functional, once it is predicted to gain under 4 meV more in the first or 8 meV in the second, and that gain is counted. One that runs out of steps may have up to 50 meV left. The size correction (after Kumagai and Oba) uses a static permittivity of 8.2 to 8.4 by axis.", "Aligned by the mean electrostatic potential, HSE06's valence-band top lies 0.69 eV below r²SCAN's, and its conduction-band bottom 0.03 eV below r²SCAN's, whose gap is 4.21 eV with the supercell's settings. Unless it is said below, a deep level stays put while those edges move, so its depth changes by that edge's shift.", "The remaining notes are on the crystal's structure and ground state.", "The gap in r²SCAN is typically 20 to 30% too narrow, by our tests."], "caution": "Some of these results are doubtful; see the notes after them.", "values": {"host_band_gap_eV": 4.87, "stable_charges": [3, 2, 1, 0], "transition_levels": [{"charges": "+3/+2", "above_valence_band_eV": 0.85, "below_conduction_band_eV": 4.02}, {"charges": "+2/+1", "above_valence_band_eV": 0.88, "below_conduction_band_eV": 3.99}, {"charges": "+1/0", "above_valence_band_eV": 4.63, "below_conduction_band_eV": 0.24}], "formation_energy_with_fermi_level_at_valence_band_top_eV": {"+3": -2.75, "+2": -1.9, "+1": -1.02, "0": 3.62, "-1": 8.72}, "formation_energy_with_fermi_level_in_mid_gap_eV": 1.42, "growth_for_these_energies": {"favours_the_defect": "most", "chemical_potentials_from_elements_at_0_K_eV": {"N": -2.67}, "in_equilibrium_with": ["elemental Si", "solid Be₃N₂ from the Materials Project"]}, "opposite_growth": {"chemical_potentials_from_elements_at_0_K_eV": {"N": -1.03}, "in_equilibrium_with": ["N₂ gas at 1000 K and 1 bar"], "adds_to_formation_energy_eV": 1.64}, "unpaired_electrons": {"+3": 0, "+2": 1, "+1": 0, "0": 1}, "capture_of_a_carrier": {"charge_before": 2, "captures": "electron", "zero_phonon_line_eV": 3.99, "relaxation_energy_eV": 1.26, "mean_phonon_energy_meV": 72, "huang_rhys_factor": 17.4, "classical_barrier_to_nonradiative_capture_eV": 1.48, "emission_peak_if_radiative_eV": 2.73, "emission_width_at_300_K_eV": 0.75}}, "structure": {"cell": {"a": 4.051, "c": 8.116}, "sites": [["Be", "4a", 0, 0, 0], ["Si", "4b", 0, 0, 0.5], ["N", "8d", 0.2558, 0.25, 0.125]], "relaxed_in": "r²SCAN", "starting_structure": "a calculated one from the Alexandria database"}, "ground_state": {"method": "r²SCAN", "program": "our DFT code", "energy_above_hull_meV_per_atom": 0, "magnetic_order": "none"}, "notes_on_the_results": {"notes": ["No negative state was found to be stable in the gap (though the crossing (0/−1) lies only 0.24 eV inside the conduction band).", "At a charge of +3, its 2 nearest Si (at first 1.74 Å away) move about 0.4 Å outwards, and its 2 nearest Be (at first 1.77 Å away) move about 0.4 Å outwards. At a charge of +2, with one unpaired electron and 53% of the atoms' spin on two Si and two N, its 2 nearest Si (at first 1.74 Å away) move about 0.15 Å outwards, and its 2 nearest Be (at first 1.77 Å away) move about 0.35 Å outwards. At a charge of +1, its 2 nearest Si (at first 1.74 Å away) move about 0.05 Å inwards, and its 2 nearest Be (at first 1.77 Å away) move about 0.3 Å outwards. At a charge of 0, with one unpaired electron and 62% of the atoms' spin on two Be, two Si and two N, its 2 nearest Si (at first 1.74 Å away) move about 0.1 Å inwards, and its 2 nearest Be (at first 1.77 Å away) move about 0.2 Å outwards.", "At a charge of +2 the defect can capture an electron from the conduction-band bottom, which frees 3.99 eV. The atoms then move, by 1.7 amu^½ Å in mass-weighted distance, and give 1.26 eV to phonons, so the emission peaks at 2.73 eV. Of that relaxation, 0.22 eV is the correction for the cell's size, mostly for the ions' polarisation beyond it. The motion and its forces are only those within the cell. By the forces that set off that motion, the phonons' mean energy is 72 meV, and so the Huang–Rhys factor is 17. That makes the band 0.71 eV wide at half its height in the cold, and 0.75 eV at 300 K. The two states' parabolas cross 1.5 eV up, which is the classical barrier to capture without light. Any error in HSE06's gap passes into these energies. Stiff modes rule the phonons' mean energy, so the Huang–Rhys factor is a lower bound. In our tests in GaN, this method's emission peaks were 0.15 to 0.9 eV too low.", "With the Fermi level at the valence-band top, the formation energy is 14.50 eV at a charge of −2 and 20.82 eV at −3. By these runs those charges are never stable, and in a larger cell the defect may not keep them.", "N₂ is taken as no richer than at 1000 K and 1 bar, and all else is at 0 K. With the Fermi level less than 1.02 eV above the valence-band top its energy is below zero, so it would form until it had pushed the Fermi level back.", "The size correction reaches 1.9 eV, so the energy at a charge of +3 is less sure. The charge +2 is stable by only 0.02 eV, which is within this method's error, so it may not be stable at all. HSE06 often makes so wide a gap too narrow, by a few tenths of an eV or, in the widest, by over 2 eV, so levels may lie further from one edge or both than is given, and one just inside the true gap may be missed. The edges' error also passes into the formation energies of charged states, and of those with a shallow or localised carrier.", "Another form of this crystal is 2 meV per atom lower, so this one may be unstable to a distortion that this supercell can't hold."]}, "run_times": {"this_property": ["Our DFT code, r²SCAN single point (8 atoms, 128 k-points): 5 s on 4 vCPUs (Intel Xeon).", "Our DFT code, HSE06 single point with band energies (8 atoms, 75 k-points, bands at 1 k-point): 8 s on 16 vCPUs (Intel Xeon).", "Our DFT code, r²SCAN single point with band energies (8 atoms, 245 k-points, bands at 4 k-points): 5 s on 4 vCPUs (Intel Xeon).", "Our DFT code, r²SCAN DFPT Γ-point phonons, permittivity and Born charges with their ground state (8 atoms, 128 k-points, further k-points of its own for the field's response): 17 s on 4 vCPUs (AMD EPYC).", "pydefect, finite-size charge corrections, 26 runs: 2 to 3 s each on 4 vCPUs (AMD EPYC), summing to 58 s.", "Its runs, timed or not, include those on the perfect crystal, and any on an element, but not those behind its hull of competing phases."]}}